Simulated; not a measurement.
{"formula": "Mg4NiO4(OH)2", "space_group": "P-3m1", "property": "orbital make-up of the electronic states", "method": {"name": "r²SCAN+U+rVV10 (U = 2.4 eV on Ni), with Löwdin's projections of the states", "program": "our DFT code", "known_error": "In our tests on eleven compounds of Cr to Ni, VASP's U, which acts on other orbitals than our DFT code's, gave the d states 1 to 9 points more of the valence edge, in one made the lowest empty state another band's, and moved the d states' centre up by up to 0.4 eV and the anion's p down by up to 0.6 in the five where those were compared, while another choice of orbitals often changes a share by 10 to 60% of itself."}, "notes": ["Our DFT code projects the states on free atoms' orbitals, made orthogonal by Löwdin's method, and our own script averages over energy, so counts and shares are approximate.", "A shell's centre is the mean energy of the middle 80% of its filled states, over all its element's atoms, and its marks are the means around their 10% and 90% points. Its count includes its share of the bonds, so a formally empty shell has one too.", "What a shell has below the lowest energy that is counted, as in the 2s bands of N, O and F, is left out, so its count can be short.", "Energies are from the valence-band top, and states are counted down to −12 eV. A shell may have gaps between its marks, so its centre is a mean and needn't be a level. Weight in a distant band can pull a mark far out, and the centre too.", "The U lowers the filled states of the shell that it acts on and raises the empty ones, so these figures depend on its size.", "The shares of the highest filled and the lowest empty state are means over any states that are degenerate with them. Those within 0.3 eV can differ, since a flatter band nearby can outweigh that state.", "The rest of the states lies in shells that aren't named, such as most elements' outer s, or in no orbital, as between the atoms. Most metals' empty p shells aren't projected on, so their neighbours' counts and shares take in part of that weight.", "The remaining notes are on the crystal's structure and ground state.", "In our tests on oxides of divalent Mn or Ni, the gap in r²SCAN with a U was mostly too narrow, by up to 1.8 eV.", "r²SCAN+U+rVV10 can choose the wrong magnetic order, or give one to a crystal that really has none."], "caution": "The crystal's structure or ground state is in some doubt; see the notes after the results.", "values": {"filled_shells": {"Ni 3d": {"electrons_per_atom": 8.2, "centre_eV": -2.57, "lower_mark_eV": -5.1, "upper_mark_eV": -0.7}, "O 2p": {"electrons_per_atom": 5.4, "centre_eV": -2.88, "lower_mark_eV": -5.8, "upper_mark_eV": -1.1}, "H 1s": {"electrons_per_atom": 0.3, "centre_eV": -6.94, "lower_mark_eV": -7.7, "upper_mark_eV": -5.1}}, "shares_within_0.3_eV_of_the_valence_band_top_percent": {"O 2p": 74, "Ni 3d": 24, "the rest": 2}, "shares_within_0.3_eV_of_the_conduction_band_bottom_percent": {"Ni 3d": 83, "O 2p": 12, "the rest": 5}, "shares_of_the_highest_filled_state_percent": {"O 2p": 76, "Ni 3d": 23, "the rest": 1}, "shares_of_the_lowest_empty_state_percent": {"Ni 3d": 82, "O 2p": 9, "the rest": 9}, "other_spins_edge_below_the_valence_band_top_eV": 0.54, "other_spins_edge_above_the_conduction_band_bottom_eV": 0.14, "top_and_bottom_have_opposite_spins": true}, "structure": {"cell": {"a": 3.003, "c": 14.472}, "sites": [["Mg", "2d", "1/3", "2/3", 0.1642], ["Mg", "2d", "1/3", "2/3", 0.6684], ["Ni", "1a", 0, 0, 0], ["O", "2c", 0, 0, 0.2478], ["O", "2d", "1/3", "2/3", 0.405], ["O", "2d", "1/3", "2/3", 0.9171], ["H", "2d", "1/3", "2/3", 0.4712]], "relaxed_in": "r²SCAN+U+rVV10 (U = 2.4 eV on Ni)", "starting_structure": "a calculated one, made by putting other elements into a structure from the Materials Project or the Crystallography Open Database and relaxing it with the learned potential PET-OMat"}, "ground_state": {"method": "r²SCAN+U+rVV10", "program": "our DFT code", "energy_above_hull_meV_per_atom": 24, "magnetic_order": "ferromagnetic", "kind_of_order_is_decided_in_this_method": false}, "notes_on_the_results": {"notes": ["The remaining notes are on the crystal's structure and ground state.", "The magnetic order is undecided, since the lowest states are too close to rank with confidence."]}, "run_times": {"this_property": ["Our DFT code, r²SCAN+U+rVV10 single point with density of states (13 atoms, 300 k-points, 1,764-point k-mesh for the density of states, spin-polarised): 26 s on 16 vCPUs (Intel Xeon)."]}}